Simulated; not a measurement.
{"formula": "FeIrGa", "space_group": "P-62m", "property": "magnetocrystalline anisotropy and orbital moments", "method": {"name": "r²SCAN with spin–orbit coupling, in the projected form, by second variation, summed by tetrahedra, without the spins' canting", "program": "dft", "known_error": "On 20 ferromagnetic metals in our tests, given their measured structures and orders, it had the measured easy direction for 16 and the anisotropy constant within a factor of two for 10, but another order can reverse its sign. r²SCAN has no unique form for spins that can tilt. On 60 random magnets with small cells, in the DFT code but with smearing, older PAW data and coarser k-meshes, the spin–orbit part in its multicollinear form, which we trust less, differed from the projected form's by a median of 21%, and had the other sign for 6."}, "notes": ["The anisotropy field is 2K/M, the magnetic hardness is √(K/μ₀M²), and the bound on the energy product is for a coercivity as large as that field.", "With so heavy an element, second variation can be a third off a self-consistent result.", "The anisotropy is for 0 K, and includes the dipolar energy. We haven't tested the orbital moments against measurements.", "An element's sites are numbered as they come in the structure.", "The remaining notes are on the crystal's structure and ground state.", "r²SCAN puts the magnetic metals Cr, Fe and Co too low in energy beside many of their compounds, so one that has been made can seem unstable, most of all where that element is among its competing phases.", "r²SCAN can give a metal moments that are too large, or that the real one lacks, and can choose the wrong order."], "values": {"anisotropy_constant_MJ_per_m3": 5.1, "anisotropy_energy_meV_per_magnetic_atom": 1.3, "easy_axis": "c", "direction_is_clear_of_the_k_point_error": true, "anisotropy_field_T": 13, "magnetic_hardness_parameter": 2.66, "bound_on_the_energy_product_kJ_per_m3": 181, "spin_magnetisation_T": 0.95, "orbital_moments_μB": {"spins along c": {"Fe": 0.111, "Ir1": 0.04, "Ir2": 0.057, "Ga": -0.006}, "spins along a": {"Fe": 0.089, "Ir1": 0.03, "Ir2": 0.065, "Ga": -0.005}}}, "structure": {"cell": {"a": 7.158, "c": 2.84}, "sites": [["Fe", "3f", 0.3751, 0, 0], ["Ir", "1a", 0, 0, 0], ["Ir", "2d", "1/3", "2/3", 0.5], ["Ga", "3g", 0.7049, 0, 0.5]], "relaxed_in": "r²SCAN", "starting_structure": "a calculated one from the Alexandria database"}, "ground_state": {"method": "r²SCAN", "program": "dft", "energy_above_hull_meV_per_atom": 83, "magnetic_order": "ferromagnetic"}, "notes_on_the_results": {"notes": ["Spin–orbit coupling is added to the collinear state by second variation. In r²SCAN the spin moments within atomic spheres are Fe 3.22, Ir1 0.24, Ir2 0.45, Ga −0.04 μB. The magnetic atoms are taken to be those of Fe.", "The easy axis is c. Spins at right angles to it, along a, cost 1.34 meV per magnetic atom more, so K = 5.10 MJ/m³, to within about 0.15 from the k-points and how they are summed.", "In meV per magnetic atom, the energy along a less that along c is made of +1.29 from spin–orbit coupling in second variation with smearing, +0.01 from removing the smearing and +0.04 from the dipolar fields between the atoms (without a sample's shape). Half the change in each element's spin–orbit energy is Fe +0.39, Ir +0.81, Ga +0.00. That splits what two elements cause together equally between them, and would add up to the first part if second order were exact.", "Orbital moments are means over a site's atoms, projected on orthogonalised (Löwdin) atomic orbitals, in second variation, and positive where parallel to the atom's spin.", "The dipolar part is summed over the spin density of the run without spin–orbit coupling. It leaves out each atom's field on itself, taking an atom to be all the points that lie nearest to it.", "In its projected form, r²SCAN sees the spin density only along the direction that is being tested, so a tilt of the spins away from that direction has no exchange field. Symmetry lets the spins cant when they lie along some of these directions. The projected form leaves out the energy of that canting, which can exceed the whole anisotropy, and reverse its sign.", "The finest k-mesh has 9,477 points. The directions' energies are summed on it by tetrahedra, which have no smearing but converge more slowly with the k-mesh. The density, the spin and orbital moments and the elements' shares have a Gaussian smearing of 0.1 eV. The PAW data and the cutoff, of 627 eV, are the defaults of the DFT code."]}, "run_times": {"this_property": ["r²SCAN single point (9 atoms, 351 k-points, spin-polarised): 59 s on 4 vCPUs (Intel Xeon).", "NumPy and SciPy, dipolar sum over the spin density: 9 s on 4 vCPUs (Intel Xeon).", "r²SCAN single point with force-theorem magnetic anisotropy, continued from the converged state, 2 runs (9 atoms, 351 k-points, spin-polarised): 9.1 min (2,808-point k-mesh for the non-self-consistent bands) and 21 min (9,477-point k-mesh for the non-self-consistent bands) on 4 vCPUs (Intel Xeon).", "Together these used 2.1 vCPU-hours."]}}